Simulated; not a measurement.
{"formula": "Ag2GeS3", "space_group": "Cmc2_1", "property": "point defect", "of": {"defect": "F on S's site", "site": ["S", "8b", 0.1565, 0.1956, 0.3889]}, "method": {"name": "HSE06 supercell at one k-point, with the atoms held where r²SCAN left them after a search in PBEsol, and corrected for its size", "program": "VASP 6.6.1, with our DFT code for the band gap and the permittivities, and pydefect 0.10.1 for the correction", "known_error": "Twenty donors' levels were 0.13 eV from measured ones on average, but the eight deeper than 0.1 eV were 0.3 off and the worst 1.2."}, "notes": ["Only the nearest neighbours are listed, so longer bonds may be left out.", "The remaining notes are on the crystal's structure and ground state.", "r²SCAN puts Cu's and Ag's filled d levels too high, so such a compound's gap is typically 0.6 to 1.1 eV too narrow, and can close."], "caution": "The crystal's structure or ground state is in some doubt; see the notes after the results.", "structure": {"cell": {"a": 11.814, "b": 7.04, "c": 6.451}, "sites": [["Ag", "8b", 0.1549, 0.1475, 0], ["Ge", "4a", 0, 0.3407, 0.4713], ["S", "4a", 0, 0.3592, 0.8348], ["S", "8b", 0.1565, 0.1956, 0.3889]], "relaxed_in": "r²SCAN", "starting_structure": "a calculated one from the Materials Project"}, "values": {"host_band_gap_eV": 1.64, "stable_charges": [1, -1], "transition_levels": [{"charges": "+1/-1", "above_valence_band_eV": 1.34, "below_conduction_band_eV": 0.29}]}, "ground_state": {"method": "r²SCAN", "program": "our DFT code", "energy_above_hull_meV_per_atom": 5, "magnetic_order": "none"}, "notes_on_the_results": {"notes": ["Charges from +1 to −1 were calculated, in a supercell of 48 atoms whose images lie 9.5 Å apart. There, at one mean-value k-point, away from Γ, VASP relaxed ten defect structures with PBEsol, and then, with r²SCAN, the best at each charge that the defect held. A relaxation stops, often at its first step in the second functional, once it is predicted to gain under 4 meV more in the first or 8 meV in the second, and that gain is counted. One that runs out of steps may have up to 50 meV left. The size correction (after Kumagai and Oba) uses a static permittivity of 9.7 to 11.6 by axis. Of two sites it is on the one that is lowest at a charge of +1, by 0.66 eV in PBEsol. Its other charges were started only there, and on another site its levels may differ.", "VASP then ran HSE06 on four of the defect's structures and on the perfect cell, with the atoms held. Those are the states that were stable in r²SCAN or might become so, and the hybrid hasn't tested any other charge. The valence-band top is the perfect cell's highest level, moved by r²SCAN's step from its k-point to the true top, and the gap of 1.6 eV is HSE06's by our DFT code.", "As the Fermi level rises through the gap, the defect's charge goes from +1 to −1. (+1/−1) lies 1.34 eV above the valence-band top and 0.29 eV below the conduction-band bottom. It takes more than one electron at once (negative U), and there the charge 0 lies 0.23 eV higher.", "Counting from the valence-band top, the study from r²SCAN's energies, in the same gap, has (+1/−1) at 1.26 eV.", "At a charge of +1, it has 1 Ge at 1.77 Å, where S had 1 Ge at 2.18 Å and 3 Ag at 2.52 to 2.59 Å, and lies 0.6 Å off the site, and 2 Ag atoms have moved 0.7 Å away from the defect's site. At a charge of −1, it has 1 Ge at 1.95 Å and 2 Ag at 2.45 to 2.49 Å, where S had 1 Ge at 2.18 Å and 3 Ag at 2.52 to 2.59 Å, and lies 1.2 Å off the site, and one Ag atom has moved 0.7 Å away from the defect's site.", "The remaining notes are on the crystal's structure and ground state.", "The crystal lies 5 meV per atom above another structure of this formula, one from our own calculations in space group Cc."]}, "run_times": {"this_property": ["Our DFT code, r²SCAN single point (12 atoms, 36 k-points): 9 s on 4 vCPUs (AMD EPYC).", "Our DFT code, HSE06 single point with band energies (12 atoms, 64 k-points, bands at 1 k-point): 72 s on 16 vCPUs (AMD EPYC).", "Our DFT code, r²SCAN single point with band energies (12 atoms, 105 k-points, bands at 4 k-points): 18 s on 4 vCPUs (AMD EPYC).", "Our DFT code, r²SCAN DFPT Γ-point phonons, permittivity and Born charges with their ground state (12 atoms, 96 k-points, further k-points of its own for the field's response): 1.7 min on 16 vCPUs (AMD EPYC).", "pydefect, finite-size charge corrections, 14 runs: 2 to 3 s each on 4 vCPUs, summing to 29 s.", "Its runs, timed or not, include those on the perfect crystal, and the semilocal search for the defect's structures."]}}